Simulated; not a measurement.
{"property": "hyperfine couplings of a paramagnetic defect, as ESR and ENDOR would see them", "host": "wurtzite GaN", "formula": "GaN", "defect": "As on a site of N next to Zn on a site of Ga", "symbol": "As_N–Zn_Ga", "charge": 0, "spin_S": "1/2", "method": "Every coupling is calculated by DFT, and not measured, in the plane-wave PAW program VASP 6.6.1 (a patched build), with the tensors as in Szász, Hornos, Marsman and Gali (Phys. Rev. B 88, 075202). Each is under its method's name: the screened hybrid HSE06; DD-PBE0, an unscreened hybrid with a share of 1/ε∞ = 0.184 of exact exchange (with ε∞ from r²SCAN in our DFT code); the meta-GGA r²SCAN; or the GGA PBEsol. With less exact exchange a trapped carrier tends to spread further. The cell has 156 sites, on r²SCAN's lattice from our DFT code, with the Γ point alone, a cutoff of 405 eV and the PAW files As_GW, Ga_d_GW, N and Zn_GW. The starting structure and the spin came from an earlier search over sites, shapes and spins, in r²SCAN and HSE06 in our DFT code. HSE06 relaxed it at that spin, aiming at forces under 0.05 eV/Å. Each method was then made self-consistent at that one structure and spin, from HSE06's orbitals. To show the one k-point's error, which is probably smaller in the hybrids, PBEsol was also run on a 2×2×2 Monkhorst–Pack mesh. The contact term includes VASP's perturbative term for the core's polarisation at N, which VASP finds with a GGA's potential in every method. It leaves out the frozen core's polarisation at As, Ga and Zn. The calculation is scalar-relativistic, with no spin–orbit coupling, and so has no g shift and no orbital term. It has no vibrations either. Nuclear spins, moments and abundances are from EasySpin's table, after Stone (IAEA INDC(NDS)-0658 and 0650). For Zn the quadrupole moment is from Stone's later table (INDC(NDS)-0833).", "lab_check": "For nuclei other than transition-metal guests' own, the method passed its check against 73 measured couplings of 45 centres: HSE06's median error in a coupling's size was 7%, with 65 within 30%. DD-PBE0's was 7%, r²SCAN's 10% and PBEsol's 19%. HSE06's median error in 16 measured quadrupole couplings' sizes was 8%, and 58 of 71 centres had the point group of their source's model. Signs weren't checked, and many of the measured values were read from abstracts or from others' tables. Another 8 measured centres have no finished calculation.", "known_error": "In tests in HSE06 on a few centres, the largest coupling of the atom with the most spin changed by up to 7% in a cell twice as large (5 centres, in SiC, AlN, Si₃N₄ and HfO₂), by up to 3% with a higher cutoff and finer grids (9 centres), and by under 1% when relaxed further (10). In the first two of those tests, weaker couplings changed by up to 11% and 6%. All of those were at the Γ point. For five more centres in smaller cells of InGaZnO₄, In₂O₃ and ZnO, three of them at a mean-value point, the higher cutoff and finer grids changed none by over 4%. In narrower gaps the spin reaches further, and the errors are larger: for Se⁺ in Si, in PBEsol, 512 sites on a mesh changed the nearest Si's coupling by about 20%, and a weaker one by over a factor of two. Each PAW file was tested on a few small radicals or free ions, against all-electron X2C in PySCF in the same functional, with the coupling's operator by our own code. Each isotope below has VASP's error in a for the worst test with s-like spin, and for the worst with pure p or d spin, whose a comes from polarisation alone, where there was such a test. Those errors are percentages of the all-electron HSE06 value, and a positive one lies on the side away from zero. With p or d spin, much of r²SCAN's and PBEsol's difference from HSE06 in a is this error in the core's treatment, so b and the atoms' spins compare the functionals more fairly. The field gradients weren't tested in that way. Quadrupole couplings of B, Zn, Ga, Ge and In may be somewhat off. Searching 61 defects again, with three times the random moves, found a lower state at 7 of their 183 stable charges (4%).", "definitions": "Couplings are for H = S·A·I, with the state's whole spin S, and include the sign of the isotope's magnetic moment. The isotropic part a is the contact term. The axial part b is half of the dipolar principal value of largest size, so an axial tensor has a + 2b along its axis and a − b across it. At g = 2, 28.0 MHz splits a line by 1 mT. Vzz is the electric field gradient's principal value of largest size, and η is |Vxx − Vyy|/|Vzz|. In the methods other than HSE06, b and Vzz are from the principal values whose axes lie nearest to HSE06's. An atom's spin is the net spin, in electrons, of all the space that is nearer to it than to any other atom, so a vacancy's is shared among its neighbours. The parts by angular momentum are those within its PAW sphere, which misses much of a diffuse orbital and can take in some of a neighbour's. Places are in Å from the defect's middle. They and the axes are in the Cartesian frame of the primitive cell below. A small v is a vacancy.", "notes": ["The a of Zn is rough here, as it leaves out the core's polarisation. VASP's term for that is 15% of it in PBEsol."], "structure_in_HSE06": {"in_words": "One As lies on a 4-fold site of N, with 3 Ga at 2.28 to 2.29 Å and 1 Zn at 2.37 Å. One Zn lies 0.47 Å from a 4-fold site of Ga, with 3 N at 1.96 Å and 1 As at 2.37 Å. Those two atoms are 2.37 Å apart.", "atoms_as_element_x_y_z_spin": ["As -0.96 -0.55 -0.41 0.47", "Zn 0.96 0.55 0.41 0.10", "N 2.28 -0.63 -0.43 0.07", "N 0.60 2.28 -0.43 0.07", "N 0.59 0.34 2.33 0.07", "Ga -2.83 0.51 0.37 0.01", "Ga -0.98 -2.70 0.37 0.01", "Ga -0.98 -0.57 -2.70 0.01"]}, "spin_on_all_atoms_by_element": {"HSE06": {"As": 0.47, "Ga": 0.05, "N": 0.38, "Zn": 0.1}, "DD-PBE0": {"As": 0.46, "Ga": 0.06, "N": 0.39, "Zn": 0.1}, "r²SCAN": {"As": 0.43, "Ga": 0.05, "N": 0.42, "Zn": 0.1}, "PBEsol": {"As": 0.39, "Ga": 0.07, "N": 0.44, "Zn": 0.1}, "PBEsol on the mesh": {"As": 0.39, "Ga": 0.08, "N": 0.43, "Zn": 0.1}}, "isotopes": {"⁷⁵As": {"I": "3/2", "γ/2π_MHz/T": 7.315, "Q_barn": 0.314, "natural_abundance_percent": 100.0, "tests_on_radicals": {"with s-like spin": {"all_electron_a_in_HSE06_MHz": 1127, "VASP's_error_percent": {"HSE06": 2, "r²SCAN": -3, "PBEsol": 3}}, "with pure p spin": {"all_electron_a_in_HSE06_MHz": -25.0, "VASP's_error_percent": {"HSE06": 43, "r²SCAN": 218, "PBEsol": -30}}, "VASP's_error_in_b_in_HSE06_percent": 1}}, "⁶⁷Zn": {"I": "5/2", "γ/2π_MHz/T": 2.669, "Q_barn": 0.122, "natural_abundance_percent": 4.1, "tests_on_radicals": {"with s-like spin": {"all_electron_a_in_HSE06_MHz": 577, "VASP's_error_percent": {"HSE06": -2, "r²SCAN": -1, "PBEsol": 0}}, "VASP's_error_in_b_in_HSE06_percent": 3}}, "⁶⁹Ga": {"I": "3/2", "γ/2π_MHz/T": 10.248, "Q_barn": 0.171, "natural_abundance_percent": 60.108, "tests_on_radicals": {"with s-like spin": {"all_electron_a_in_HSE06_MHz": 1783, "VASP's_error_percent": {"HSE06": -1, "r²SCAN": -3, "PBEsol": 0}}, "with pure p spin": {"all_electron_a_in_HSE06_MHz": -310, "VASP's_error_percent": {"HSE06": 22, "r²SCAN": 31, "PBEsol": 5}}, "VASP's_error_in_b_in_HSE06_percent": -2}}, "¹⁴N": {"I": "1", "γ/2π_MHz/T": 3.078, "Q_barn": 0.02044, "natural_abundance_percent": 99.632, "tests_on_radicals": {"with s-like spin": {"all_electron_a_in_HSE06_MHz": 127, "VASP's_error_percent": {"HSE06": 2, "r²SCAN": 13, "PBEsol": 5}}, "with pure p spin": {"all_electron_a_in_HSE06_MHz": 26.2, "VASP's_error_percent": {"HSE06": 6, "r²SCAN": 67, "PBEsol": 22}}, "VASP's_error_in_b_in_HSE06_percent": 3}}}, "about_the_shells": "No symmetry was imposed on the runs. The approximate point group has those of the crystal's operations that keep the nearby atoms within 0.07 Å (0.2 Å in a flexible network, if its bonds match), and the main spins and their couplings within 15%, in HSE06 or on a mesh if one was run. Spins and tensors are averaged over it, since the supercell and its k-point often have less symmetry than the defect. Where they split like nuclei by more than that, the group found is too low. A shell is the nuclei of one element that lie about as far from the defect's middle and whose principal values match within about 5% of the largest, by symmetry or by chance. Its values are their mean, and its place, neighbours and axis are those of one of them. Only the defect's own atoms, those with the most spin and the most strongly coupled are given, and none that lies nearly as close to the defect's image in the next cell. The values are for one frozen structure, whose spin can be gathered on fewer atoms than ESR finds. A real centre that hops or tunnels between like distortions shows their average, and one on another of the host's sites may differ.", "approximate_point_group": "Cs", "shells": [{"nucleus": "⁷⁵As", "count": 1, "role": "the defect's own and the one with the most spin in HSE06", "place_Å": "-0.96 -0.55 -0.41", "neighbours": "3 Ga at 2.28 to 2.29 Å and 1 Zn at 2.37 Å", "spin_on_each_atom": {"HSE06": 0.474, "DD-PBE0": 0.456, "r²SCAN": 0.434, "PBEsol": 0.388, "PBEsol on the mesh": 0.392}, "spin_in_its_sphere_in_HSE06": {"s": 0.009, "p": 0.286}, "isotropic_a_MHz": {"HSE06": 89.0, "DD-PBE0": 71.6, "r²SCAN": 90.6, "PBEsol": 86.6, "PBEsol on the mesh": 85.0}, "axial_b_MHz": {"HSE06": 195, "DD-PBE0": 188, "r²SCAN": 180, "PBEsol": 160, "PBEsol on the mesh": 162}, "principal_values_in_HSE06_MHz": [479, -106, -106], "axis_of_b_in_HSE06": "0.82 0.48 0.31", "quadrupole_coupling_eQVzz/h_MHz": {"HSE06": 221, "DD-PBE0": 212, "r²SCAN": 194, "PBEsol": 176, "PBEsol on the mesh": 177}, "η_in_HSE06": 0.02}, {"nucleus": "⁶⁷Zn", "count": 1, "role": "the defect's own", "place_Å": "0.96 0.55 0.41", "from_the_nearest_atom_with_the_most_spin_Å": 2.37, "neighbours": "3 N at 1.96 Å and 1 As at 2.37 Å", "spin_on_each_atom": {"HSE06": 0.101, "DD-PBE0": 0.101, "r²SCAN": 0.099, "PBEsol": 0.101, "PBEsol on the mesh": 0.102}, "spin_in_its_sphere_in_HSE06": {"s": -0.007, "p": 0.038, "d": 0.04}, "isotropic_a_MHz": {"HSE06": -33.7, "DD-PBE0": -30.7, "r²SCAN": -32.2, "PBEsol": -14.2, "PBEsol on the mesh": -14.5}, "axial_b_MHz": {"HSE06": 12.2, "DD-PBE0": 12.2, "r²SCAN": 12.1, "PBEsol": 11.5, "PBEsol on the mesh": 11.7}, "principal_values_in_HSE06_MHz": [-46.1, -45.6, -9.33], "axis_of_b_in_HSE06": "0.82 0.47 0.34", "quadrupole_coupling_eQVzz/h_MHz": {"HSE06": 43.0, "DD-PBE0": 42.6, "r²SCAN": 41.6, "PBEsol": 40.1, "PBEsol on the mesh": 40.4}, "η_in_HSE06": 0.0}, {"nucleus": "⁶⁹Ga", "count": 1, "place_Å": "-0.98 -0.57 -2.70", "from_the_nearest_atom_with_the_most_spin_Å": 2.29, "neighbours": "3 N at 1.92 to 1.93 Å and 1 As at 2.29 Å", "spin_on_each_atom": {"HSE06": 0.011, "DD-PBE0": 0.011, "r²SCAN": 0.009, "PBEsol": 0.012, "PBEsol on the mesh": 0.013}, "spin_in_its_sphere_in_HSE06": {"s": -0.002, "d": 0.005}, "isotropic_a_MHz": {"HSE06": -42.4, "DD-PBE0": -40.1, "r²SCAN": -41.1, "PBEsol": -28.3, "PBEsol on the mesh": -28.8}, "axial_b_MHz": {"HSE06": 3.48, "DD-PBE0": 3.42, "r²SCAN": 2.89, "PBEsol": 2.92, "PBEsol on the mesh": 3.11}, "principal_values_in_HSE06_MHz": [-46.0, -45.8, -35.5], "axis_of_b_in_HSE06": "-0.27 -0.15 0.95", "quadrupole_coupling_eQVzz/h_MHz": {"HSE06": 16.2, "DD-PBE0": 15.6, "r²SCAN": 14.3, "PBEsol": 13.5, "PBEsol on the mesh": 14.0}, "η_in_HSE06": 0.43}, {"nucleus": "⁶⁹Ga", "count": 2, "place_Å": "-2.83 0.51 0.37", "from_the_nearest_atom_with_the_most_spin_Å": 2.28, "neighbours": "3 N at 1.92 to 1.94 Å and 1 As at 2.28 Å", "spin_on_each_atom": {"HSE06": 0.013, "DD-PBE0": 0.014, "r²SCAN": 0.011, "PBEsol": 0.015, "PBEsol on the mesh": 0.015}, "spin_in_its_sphere_in_HSE06": {"s": -0.002, "p": 0.002, "d": 0.006}, "isotropic_a_MHz": {"HSE06": -41.0, "DD-PBE0": -38.6, "r²SCAN": -40.2, "PBEsol": -26.3, "PBEsol on the mesh": -26.1}, "axial_b_MHz": {"HSE06": 4.0, "DD-PBE0": 3.95, "r²SCAN": 3.35, "PBEsol": 3.55, "PBEsol on the mesh": 3.6}, "principal_values_in_HSE06_MHz": [-45.6, -44.4, -33.0], "axis_of_b_in_HSE06": "0.69 -0.59 -0.41", "quadrupole_coupling_eQVzz/h_MHz": {"HSE06": 12.4, "DD-PBE0": 11.9, "r²SCAN": 10.5, "PBEsol": 10.3, "PBEsol on the mesh": 10.5}, "η_in_HSE06": 0.62}, {"nucleus": "¹⁴N", "count": 2, "place_Å": "2.28 -0.63 -0.43", "from_the_nearest_atom_with_the_most_spin_Å": 3.25, "neighbours": "3 Ga at 1.92 to 1.93 Å and 1 Zn at 1.96 Å", "spin_on_each_atom": {"HSE06": 0.071, "DD-PBE0": 0.072, "r²SCAN": 0.075, "PBEsol": 0.074, "PBEsol on the mesh": 0.073}, "spin_in_its_sphere_in_HSE06": {"s": 0.004, "p": 0.051}, "isotropic_a_MHz": {"HSE06": 7.72, "DD-PBE0": 7.11, "r²SCAN": 8.99, "PBEsol": 5.53, "PBEsol on the mesh": 5.7}, "core's_part_of_a_in_HSE06_MHz": -3.79, "axial_b_MHz": {"HSE06": 3.86, "DD-PBE0": 3.88, "r²SCAN": 4.04, "PBEsol": 3.77, "PBEsol on the mesh": 3.75}, "principal_values_in_HSE06_MHz": [15.4, 3.89, 3.84], "axis_of_b_in_HSE06": "1.00 -0.03 -0.05", "quadrupole_coupling_eQVzz/h_MHz": {"HSE06": -0.69, "DD-PBE0": -0.68, "r²SCAN": -0.68, "PBEsol": -0.66, "PBEsol on the mesh": -0.63}, "η_in_HSE06": 0.55}, {"nucleus": "⁶⁹Ga", "count": 2, "place_Å": "-2.63 -5.22 0.24", "from_the_nearest_atom_with_the_most_spin_Å": 5.0, "neighbours": "4 N at 1.93 to 1.95 Å", "spin_on_each_atom": {"HSE06": 0.003, "DD-PBE0": 0.003, "r²SCAN": 0.004, "PBEsol": 0.004, "PBEsol on the mesh": 0.004}, "spin_in_its_sphere_in_HSE06": {"s": 0.001, "p": 0.003, "d": 0.001}, "isotropic_a_MHz": {"PBEsol": 14.3, "PBEsol on the mesh": 11.3}, "axial_b_MHz": {"HSE06": 2.03, "DD-PBE0": 2.09, "r²SCAN": 2.23, "PBEsol": 2.27, "PBEsol on the mesh": 2.39}, "principal_values_in_HSE06_MHz": [14.2, 8.2, 7.99], "axis_of_b_in_HSE06": "-0.08 0.93 -0.35", "quadrupole_coupling_eQVzz/h_MHz": {"HSE06": -5.38, "DD-PBE0": -5.3, "r²SCAN": -5.14, "PBEsol": -4.95, "PBEsol on the mesh": -5.1}, "η_in_HSE06": 0.31}, {"nucleus": "¹⁴N", "count": 1, "place_Å": "0.59 0.34 2.33", "from_the_nearest_atom_with_the_most_spin_Å": 3.27, "neighbours": "3 Ga at 1.92 to 1.93 Å and 1 Zn at 1.96 Å", "spin_on_each_atom": {"HSE06": 0.066, "DD-PBE0": 0.067, "r²SCAN": 0.07, "PBEsol": 0.068, "PBEsol on the mesh": 0.067}, "spin_in_its_sphere_in_HSE06": {"s": 0.003, "p": 0.047}, "isotropic_a_MHz": {"HSE06": 6.9, "DD-PBE0": 6.31, "r²SCAN": 8.11, "PBEsol": 4.85, "PBEsol on the mesh": 5.18}, "core's_part_of_a_in_HSE06_MHz": -3.53, "axial_b_MHz": {"HSE06": 3.62, "DD-PBE0": 3.64, "r²SCAN": 3.8, "PBEsol": 3.51, "PBEsol on the mesh": 3.46}, "principal_values_in_HSE06_MHz": [14.1, 3.31, 3.25], "axis_of_b_in_HSE06": "0.49 0.28 0.82", "quadrupole_coupling_eQVzz/h_MHz": {"HSE06": -0.69, "DD-PBE0": -0.69, "r²SCAN": -0.7, "PBEsol": -0.67, "PBEsol on the mesh": -0.67}, "η_in_HSE06": 0.74}, {"nucleus": "⁶⁹Ga", "count": 1, "place_Å": "-1.02 -0.59 2.82", "from_the_nearest_atom_with_the_most_spin_Å": 3.24, "neighbours": "4 N at 1.93 to 1.97 Å", "spin_on_each_atom": {"HSE06": -0.001, "DD-PBE0": -0.001, "r²SCAN": -0.001, "PBEsol": 0.0, "PBEsol on the mesh": 0.0}, "spin_in_its_sphere_in_HSE06": {"s": -0.001}, "isotropic_a_MHz": {"HSE06": -12.3, "DD-PBE0": -11.7, "r²SCAN": -11.8, "PBEsol": -9.57, "PBEsol on the mesh": -9.21}, "axial_b_MHz": {"HSE06": 0.51, "DD-PBE0": 0.58, "r²SCAN": 0.57, "PBEsol": 0.86, "PBEsol on the mesh": 0.81}, "principal_values_in_HSE06_MHz": [-13.1, -12.6, -11.3], "axis_of_b_in_HSE06": "0.86 0.50 0.09", "quadrupole_coupling_eQVzz/h_MHz": {"HSE06": -8.41, "DD-PBE0": -8.22, "r²SCAN": -8.04, "PBEsol": -7.56, "PBEsol on the mesh": -7.62}, "η_in_HSE06": 0.53}], "agreement_between_methods": {"about": "Each is against HSE06. The overlap is 1 − Σ|s − s′|/Σ(|s| + |s′|) over all atoms, and is 1 where their spins are the same. The counts and the mean are over the shells above that have a principal value of 5 MHz or more in HSE06, and the mean is of the changes' sizes, in the principal value whose axis lies nearest to that of HSE06's largest.", "DD-PBE0": {"overlap_of_the_atoms'_spins": 0.98, "shells_with_the_same_sign_of_a": "8 of 8", "same_strongest_shell": true, "mean_change_in_the_largest_principal_value_percent": 5}, "r²SCAN": {"overlap_of_the_atoms'_spins": 0.95, "shells_with_the_same_sign_of_a": "8 of 8", "same_strongest_shell": true, "mean_change_in_the_largest_principal_value_percent": 6}, "PBEsol": {"overlap_of_the_atoms'_spins": 0.92, "shells_with_the_same_sign_of_a": "8 of 8", "same_strongest_shell": true, "mean_change_in_the_largest_principal_value_percent": 25}}, "host_crystal": {"space_group": "P6_3mc", "primitive_cell_Å": ["3.1839 0.0000 0.0000", "-1.5920 2.7574 0.0000", "0.0000 0.0000 5.1846"], "supercell_matrix": [[3, -1, 1], [-2, -3, 2], [1, -2, -2]], "nearest_image_Å": 12.6}, "run_times": ["a rough start in PBEsol or PBEsol+U, an HSE06 relaxation, and the couplings in HSE06 and then in the three other methods, and in PBEsol on a mesh, in VASP (156 atoms): 7,925 s on 32 vCPUs (AMD EPYC)."]}